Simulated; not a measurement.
{"formula": "Ba2In2Sb3", "space_group": "C2/m", "property": "orbital make-up of the electronic states", "method": {"name": "r²SCAN+rVV10, with Löwdin's projections of the states", "program": "our DFT code", "known_error": "In our tests on 61 crystals, our DFT code and VASP agreed within 0.05 eV on a centre and 1 point on a share nine times in ten, but another choice of orbitals often changes a share by 10 to 60% of itself, and typically moves a centre by 0.1 eV, or by 0.3 for an early metal's d and 0.7 for a metal's p."}, "notes": ["Our DFT code projects the states on free atoms' orbitals, made orthogonal by Löwdin's method, and our own script averages over energy, so counts and shares are approximate.", "A shell's centre is the mean energy of the middle 80% of its filled states, over all its element's atoms, and its marks are the means around their 10% and 90% points. Its count includes its share of the bonds, so a formally empty shell has one too.", "Energies are from the Fermi level, and states are counted down to −17 eV. A shell may have gaps between its marks, so its centre is a mean and needn't be a level. Weight in a distant band can pull a mark far out, and the centre too.", "Densities of states are of both spins, and are converged to about 5%, except beside narrow peaks and in dips. Those at the Fermi level are averaged over about 0.1 eV, so beside a steep edge they take in its tail.", "The rest of the states lies in shells that aren't named, such as most elements' outer s, or in no orbital, as between the atoms. Most metals' empty p shells aren't projected on, so their neighbours' counts and shares take in part of that weight.", "The empty d shell of Ba is projected on for the shares, and not for the counts.", "The d shell of Ba is wide enough to take in part of the neighbours' states, so its weight at the Fermi level can be too high.", "These states are calculated without spin–orbit coupling, which would split Ba 5p, In 5p and Sb 5p."], "values": {"filled_shells": {"Ba 5p": {"electrons_per_atom": 6.0, "centre_eV": -14.04, "lower_mark_eV": -14.2, "upper_mark_eV": -13.7}, "In 5s": {"electrons_per_atom": 1.3, "centre_eV": -5.53, "lower_mark_eV": -9.9, "upper_mark_eV": -1.2}, "In 5p": {"electrons_per_atom": 1.9, "centre_eV": null, "lower_mark_eV": null, "upper_mark_eV": -1.2}, "Sb 5s": {"electrons_per_atom": 1.7, "centre_eV": -9.09, "lower_mark_eV": -10.5, "upper_mark_eV": -5.3}, "Sb 5p": {"electrons_per_atom": 4.1, "centre_eV": -2.35, "lower_mark_eV": -5.2, "upper_mark_eV": -0.9}}, "states_at_the_fermi_level_per_eV_per_atom": 0.17, "mean_states_per_eV_per_atom_in_ranges_from_the_fermi_level": {"−1.5 to 0 eV": 0.42, "−0.3 to 0 eV": 0.24, "0 to 0.3 eV": 0.096, "0 to 1.5 eV": 0.39}, "shares_at_the_fermi_level_percent": {"Sb 5p": 41, "In 5s": 18, "Ba 5d": 18, "In 5p": 13, "Sb 5s": 4, "the rest": 6}, "states_at_the_fermi_level_per_eV_per_atom_of_its_element": {"Ba 5d": 0.11, "In 5s": 0.11, "In 5p": 0.076, "Sb 5s": 0.017, "Sb 5p": 0.17}}, "structure": {"cell": {"a": 17.499, "b": 4.794, "c": 14.598, "beta": 125.67}, "sites": [["Ba", "4i", 0.1003, 0, 0.4619], ["Ba", "4i", 0.2387, 0, 0.8405], ["In", "4i", 0.0981, 0, 0.1664], ["In", "4i", 0.4499, 0, 0.191], ["Sb", "4i", 0.1057, 0, 0.9553], ["Sb", "4i", 0.3463, 0, 0.6881], ["Sb", "4i", 0.4143, 0, 0.3562]], "relaxed_in": "r²SCAN+rVV10", "starting_structure": "a calculated one from the Alexandria database"}, "ground_state": {"method": "r²SCAN+rVV10", "program": "our DFT code", "energy_above_hull_meV_per_atom": 36, "magnetic_order": "none"}, "notes_on_the_results": {"notes": ["Part of In 5p lies far down, among the s bands, which pull its lower mark down to −9.9 eV, and can pull its centre too, which comes out at −4.04 eV, so neither is given as a value.", "Within 1.5 eV of the Fermi level the density of states, per eV and atom and averaged over about 0.1 eV, is highest (0.75) at −1.35 eV. Within 1.5 eV of the Fermi level it is lowest (0.080) at +0.20 eV."]}, "run_times": {"this_property": ["Our DFT code, r²SCAN+rVV10 single point with density of states, 2 runs (14 atoms, 8×8×8 k-mesh, 15×15×15 k-mesh for the density of states): 5.8 to 5.9 min each on 16 vCPUs (AMD EPYC).", "Of these, the runs added for the analysis of the shells (methods run: r²SCAN+rVV10) used 92 vCPU-minutes.", "Of these, the runs added for the analysis of the Fermi level (methods run: r²SCAN+rVV10) used 94 vCPU-minutes.", "A calculation may also rest on runs that weren't added for it."]}}